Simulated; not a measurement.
{"formula": "Nb2O3", "space_group": "C2/c", "property": "Bader charges", "method": {"name": "r²SCAN, with Bader's analysis of the density", "program": "our DFT code", "known_error": "In our tests on over 100 crystals, our DFT code's and VASP's mean charges of an element differed by 0.01 e in the median, and by about 0.3 e at most, in perchlorates, where our DFT code's match a calculation with all the electrons."}, "notes": ["A Bader charge is not an oxidation state: in a salt it's usually smaller, and in an alloy it also counts how the atoms share the space.", "Our own script averages the atoms' charges, and gives any maximum of the density on a bond between two like atoms of a non-metal or metalloid to those atoms.", "Electrons between the atoms, as in an electride, count as an atom's unless the density has a maximum there."], "caution": "The crystal's structure or ground state is in some doubt; see the notes after the results.", "values": {"mean_charges_e": {"Nb": 1.91, "O": -1.28}, "mean_basin_volumes_Å3": {"Nb": 11.3, "O": 11.3}}, "structure": {"cell": {"a": 9.343, "b": 5.236, "c": 5.179, "beta": 116.91}, "sites": [["Nb", "8f", 0.0833, 0.2096, 0.032], ["O", "4e", 0, 0.4497, 0.25], ["O", "8f", 0.1802, 0.1351, 0.74]], "relaxed_in": "r²SCAN", "starting_structure": "a calculated one from the Alexandria database"}, "ground_state": {"method": "r²SCAN", "program": "our DFT code", "energy_above_hull_meV_per_atom": 39, "magnetic_order": "none"}, "notes_on_the_results": {"notes": ["The remaining notes are on the crystal's structure and ground state.", "The crystal lies 39 meV per atom above another structure of this formula, one built by analogy with a form of TiNb₃O₆, in space group R-3."]}, "run_times": {"this_property": ["Our DFT code, r²SCAN single point with Bader charges (10 atoms, 800 k-points): 10 s on 16 vCPUs (AMD EPYC)."]}}